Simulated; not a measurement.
{"formula": "RbK2ZnF6", "space_group": "P2_1/c", "property": "relaxed structure and formation energy", "method": {"name": "r²SCAN", "program": "dft", "known_error": "On oxides and halides in our tests, it missed measured formation enthalpies by 0.07 eV per atom and volumes by 1% on average. Its competing phases and elements may have used any of our builds. Put on one zero, their energies agreed within 0.13 meV per atom in nine of ten, but about one magnetic run in fifty ended in another state."}, "notes": ["A learned potential took the relaxation's first steps, and DFT finished it. No distortion of lower symmetry was looked for, except any that an order of spins or orbitals brings, so the crystal may be unstable against one.", "The hull is built from a list of measured and predicted phases of these elements, in the same method. Most of those were relaxed by a learned potential and then loosely by DFT, which in a few left the potential's cell as it was.", "The states at the Fermi level are averaged over about 0.1 eV.", "A label such as F1 counts that element's sites, in the structure's order.", "The formation energy is relative to bcc Rb, bcc K, hcp Zn and F₂ molecules.", "Our list of phases has no other structure of this formula, so none was compared.", "Without a U, r²SCAN can turn an insulating oxide or halide with moments into a metal.", "r²SCAN can give a metal moments that are too large, or that the real one lacks, and can choose the wrong order."], "caution": "Some of these results are doubtful; see the notes after them.", "values": {"formation_energy_eV_per_atom": -2.597, "energy_above_hull_meV_per_atom": 28, "cohesive_energy_eV_per_atom": 3.52, "band_gap_eV": 0.0, "states_at_fermi_level_per_eV_per_atom": 0.72, "unenhanced_sommerfeld_coefficient_mJ_per_K2_per_mol_of_atoms": 1.69, "density_g_per_cm3": 3.32, "volume_Å3_per_atom": 17.15, "magnetic_order": "ferromagnetic", "kind_of_order_is_decided_in_this_method": false, "net_moment_μB_per_formula_unit": 1.0, "dimensions_of_bonding": 3, "is_polar": false, "nearest_neighbours_Å": {"Zn–F": 1.88, "K–F": 2.62, "Rb–F": 2.66}, "neighbours": {"Rb": "6 F (2 at 2.66, 2 at 2.72 and 2 at 2.75 Å) [RbF₆ octahedron, angles 80 to 100°]", "K": "8 F (7 at 2.62 to 2.98 and 1 at 3.44 Å) [1 more F at 3.72 Å]", "Zn": "6 F (2 at 1.88, 2 at 1.93 and 2 at 2.02 Å) [ZnF₆ octahedron]", "F1": "1 Zn at 1.93 Å, 1 Rb at 2.66 Å and 3 K (1 at 2.67, 1 at 2.95 and 1 at 2.98 Å)", "F2": "1 Zn at 2.02 Å, 3 K (1 at 2.62, 1 at 2.72 and 1 at 3.44 Å) and 1 Rb at 2.75 Å", "F3": "1 Zn at 1.88 Å, 2 K at 2.65 and 2.67 Å and 1 Rb at 2.72 Å"}, "shortest_distances_of_other_pairs_Å": {"Rb–K": 3.58, "K–Zn": 3.65}, "lowest_mixture_of_other_formulas": [{"formula": "K3ZnF6", "space_group": "I4/m", "share_of_atoms": 0.5, "formation_energy_eV_per_atom": -2.625, "structure_is_by_analogy": true}, {"formula": "Rb2KZnF6", "space_group": "P2_1/c", "share_of_atoms": 0.5, "formation_energy_eV_per_atom": -2.625, "structure_is_from": "Alexandria"}], "energy_above_that_mixture_meV_per_atom": 28}, "structure": {"cell": {"a": 6.122, "b": 6.518, "c": 10.412, "beta": 124.34}, "sites": [["Rb", "2a", 0, 0, 0], ["K", "4e", 0.2192, 0.053, 0.7419], ["Zn", "2d", 0.5, 0, 0.5], ["F", "4e", 0.2077, 0.165, 0.4635], ["F", "4e", 0.2574, 0.7461, 0.9157], ["F", "4e", 0.4116, 0.0663, 0.2998]], "relaxed_in": "r²SCAN", "before_relaxation": {"source": "a calculated one from the Alexandria database", "space_group": "P2_1/c", "cell": {"a": 6.239, "b": 6.559, "c": 10.837, "beta": 124.86}, "sites": [["Rb", "2a", 0, 0, 0], ["K", "4e", 0.227, 0.0523, 0.7437], ["Zn", "2d", 0.5, 0, 0.5], ["F", "4e", 0.1991, 0.1657, 0.457], ["F", "4e", 0.2682, 0.7482, 0.9228], ["F", "4e", 0.4064, 0.0623, 0.2952]]}}, "notes_on_the_results": {"notes": ["The magnetic order is undecided, since the lowest states are too close to rank with confidence."]}, "run_times": {"relaxation_and_ground_state": ["The learned potential PET-MAD, first guess at the structure, which DFT may not use (20 atoms): 13 s on 4 vCPUs (Intel Xeon).", "r²SCAN single point (20 atoms, 36 k-points, spin-polarised): 30 s on 4 vCPUs (Intel Xeon).", "r²SCAN single point, 18 runs: from 11 s (20 atoms, 90 k-points, spin-polarised, light settings) to 3.2 min (40 atoms, 128 k-points, spin-polarised) on 16 vCPUs (Intel Xeon), summing to 12 min.", "r²SCAN relaxation (20 atoms, 120 k-points, spin-polarised, 7 steps): 48 s on 16 vCPUs (Intel Xeon).", "r²SCAN single point with band energies, 2 runs (20 atoms, 256 k-points, spin-polarised): 65 s (bands at 26 k-points) and 83 s (bands at 209 k-points) on 16 vCPUs (Intel Xeon).", "Together these used 4.2 vCPU-hours."]}}